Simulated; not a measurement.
{"formula": "Rb2CdPuSe4", "space_group": "P2/m", "property": "magnetic ground state among collinear orders", "method": {"name": "r²SCAN+rVV10", "program": "dft", "known_error": "On compounds of Ce, Yb and the actinides in our tests, it told rightly whether a magnet has a net moment or is an antiferromagnet in 29 of 41, and gave moments to 30 of 43 that have no magnetic order."}, "notes": ["The moments are spins alone, and a site's is that within a sphere whose radius is about 0.4 of its atom's shortest bond.", "A label such as Se1 counts that element's sites, in the structure's order.", "The values with spin–orbit coupling rest on a further run, with no atom moved and the spins started along c. All the others leave it out. A small change in an actinide's spin doesn't show that the coupling matters little.", "A partly filled 5f shell has several states in r²SCAN, and a calculation can end in one that is up to 0.1 eV per atom above the lowest, with another gap and another ranking of the magnetic orders.", "The moments on plutonium are the spins alone, without the orbital moment, which opposes the spin and is usually as large or larger. The real moments on plutonium, and their order, may be quite different, or they may vanish. With five 5f electrons plutonium's real moment is about 1 μB at most, and with six it is zero, so a larger spin here doesn't mean a larger real moment.", "The fillings of the 5f orbitals in these states weren't compared, so some of the difference between them may not be a coupling of the spins.", "r²SCAN puts the filled 5f levels of plutonium too high and the empty ones too low, so the real gap may be much wider than r²SCAN's.", "With spin–orbit coupling a gap in r²SCAN+rVV10 is usually too narrow, so it needn't be nearer the real one than the gap without."], "caution": "Some of these results are doubtful; see the notes after them.", "values": {"magnetic_order": "antiferromagnetic", "kind_of_order_is_decided_in_this_method": true, "net_moment_μB_per_formula_unit": 0.0, "site_moments_μB": {"Pu": [4.23, -4.23], "Se1": [0.08, -0.08]}, "with_spin_orbit": {"sizes_of_spin_moments_μB": {"Pu": 3.95}}, "without_it_on_the_same_k_points": {"sizes_of_spin_moments_μB": {"Pu": 4.23}}, "list_of_orders": [{"order": "the ground state's order (spins opposed in all of the Pu–Pu pairs at 4.20 Å, none at 7.23 Å and all at 8.28 Å)", "energy_meV_per_magnetic_atom": -16.5}, {"order": "spins opposed in all of the Pu–Pu pairs at 4.20 Å, all at 7.23 Å and all at 8.28 Å", "energy_meV_per_magnetic_atom": -15.5}, {"order": "spins opposed in none of the Pu–Pu pairs at 4.20 Å, none at 7.23 Å and all at 8.28 Å", "energy_meV_per_magnetic_atom": -0.4}, {"order": "parallel spins", "energy_meV_per_magnetic_atom": 0}]}, "structure": {"cell": {"a": 7.157, "b": 4.228, "c": 8.285, "beta": 107.97}, "sites": [["Rb", "1a", 0, 0, 0], ["Rb", "1e", 0.5, 0.5, 0], ["Cd", "1f", 0, 0.5, 0.5], ["Pu", "1g", 0.5, 0, 0.5], ["Se", "2m", 0.235, 0, 0.6917], ["Se", "2n", 0.2753, 0.5, 0.3005]], "relaxed_in": "r²SCAN+rVV10", "starting_structure": "a calculated one from the Alexandria database"}, "ground_state": {"method": "r²SCAN+rVV10", "program": "dft", "energy_above_hull_meV_per_atom": 49}, "notes_on_the_results": {"notes": ["By their coarse meshes of k-points, the list's energies can be several meV off.", "Spins are opposed in all of the Pu–Pu pairs at 4.23 Å. The spins form alternating (011) layers, 3.7 Å apart.", "This is the lowest state found from eight collinear starts. The list's distances and energies, per Pu, are from rougher runs with fewer k-points, on the structure relaxed from parallel spins. With the two compared states relaxed and with the full k-points, this state lies 23 meV per Pu below parallel spins. The list leaves out further states, from +1.8 up."]}}